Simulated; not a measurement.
{"formula": "Ba4SrS5", "space_group": "Immm", "property": "lattice thermal conductivity", "of": {"temperature_K": 600}, "method": {"name": "the phonons' Boltzmann equation with three-phonon, four-phonon and isotope scattering, and wave-like tunnelling between branches, on forces from r²SCAN+rVV10", "program": "The DFT code, phono3py 4.13 and FourPhonon 1.3, with our own scripts for the force constants", "known_error": "In our test of r²SCAN near 300 K on 7 crystals with such strongly damped phonons, it was typically a factor of 1.4 from the measured value, and mostly too low."}, "notes": ["Ba and Sr are ordered here on sites with like surroundings, over which a real sample may mix them at random. The conductivity is the ordered model's. Scattering by disorder is left out, so the disordered alloy's may be several times lower, above all where it mixes unlike masses.", "The conductivity is a mean over directions, for the perfect lattice as it is at 0 K, whether or not that survives to this temperature.", "The force constants were fitted to the forces in 128 randomly displaced supercells, with Born charges found by perturbation theory with r²SCAN.", "The strongest bonds set the cubic forces' share, which says little of a loosely held atom.", "The carriers' medians are weighted by the heat that each mode carries, and that of the free path needn't be the product of the other two. These medians follow whichever modes still carry the heat, so more scattering can raise them.", "Branches are counted from the lowest at each wavevector.", "The phonons' mesh has 990 wavevectors, and a listed mode's share of the heat is that of all its equivalent wavevectors together. The modes nearest Γ also stand for the longer waves that the mesh misses, so their shares, and those of the lowest frequencies, depend on the mesh.", "Tunnelling between branches is in the conductivity, and is left out of the shares of the heat and of the medians.", "An element's sites are numbered in the order in which the structure lists them.", "Wavevectors q are in the reciprocal axes of the conventional cell.", "The remaining notes are on the crystal's structure and ground state.", "The gap in r²SCAN+rVV10 is typically 20 to 30% too narrow, by our tests."], "caution": "Some of these results are doubtful; see the notes after them.", "values": {"conductivity_W_per_m_K": 2.4, "conductivity_by_axis_W_per_m_K": {"a": 2.6, "b": 2.5, "c": 2.2}, "isotopically_pure_conductivity_W_per_m_K": 2.4, "conductivity_in_100_nm_grains_W_per_m_K": 1.6, "conductivity_by_axis_within_one_100_nm_grain_W_per_m_K": {"a": 1.7, "b": 1.6, "c": 1.3}, "frequency_below_which_heat_is_carried_in_100_nm_grains_cm-1": {"50%": 54, "90%": 110}, "percent_of_heat_by_the_lowest_three_branches_in_100_nm_grains": 61, "lattice_thermal_diffusivity_mm2_per_s": 1.9, "isochoric_heat_capacity_MJ_per_m3_K": 1.3, "heat_carriers": {"median_free_path_nm": 31, "median_speed_km_per_s": 2.1, "median_lifetime_ps": 13, "percent_of_heat_capacity_that_carries_half_the_heat": 0.73}, "frequency_below_which_heat_is_carried_cm-1": {"50%": 35, "90%": 92}, "percent_of_heat_by_frequency_cm-1": {"0 to 20": 24, "20 to 40": 30, "40 to 60": 18, "60 to 80": 15, "80 to 100": 5, "100 to 120": 4, "over 120": 4}, "percent_of_heat_by_branch": {"1": 40, "2": 19, "3": 15, "4": 5, "5": 3, "6": 3, "7 to 30": 15}, "modes_that_carry_the_most_heat": [{"branch": 1, "at": "q = (1/15, 1/11, 1/3)", "equivalent_wavevectors": 8, "frequency_cm-1": 18, "speed_km_per_s": 2.1, "lifetime_ps": 150, "percent_of_heat": 4.5}, {"branch": 2, "at": "q = (1/15, 0, 1/3)", "equivalent_wavevectors": 4, "frequency_cm-1": 15, "speed_km_per_s": 2.1, "lifetime_ps": 190, "percent_of_heat": 3.1}, {"branch": 1, "at": "q = (1/15, 0, 0)", "equivalent_wavevectors": 2, "frequency_cm-1": 11, "speed_km_per_s": 2.1, "lifetime_ps": 300, "percent_of_heat": 3.0}, {"branch": 1, "at": "q = (1/15, 0, 1/3)", "equivalent_wavevectors": 4, "frequency_cm-1": 15, "speed_km_per_s": 2.1, "lifetime_ps": 180, "percent_of_heat": 3.0}, {"branch": 1, "at": "q = (0, 0, 1/3)", "equivalent_wavevectors": 2, "frequency_cm-1": 11, "speed_km_per_s": 2.2, "lifetime_ps": 280, "percent_of_heat": 2.9}, {"branch": 2, "at": "q = (0, 1/11, 0)", "equivalent_wavevectors": 2, "frequency_cm-1": 10, "speed_km_per_s": 2.1, "lifetime_ps": 300, "percent_of_heat": 2.8}, {"branch": 1, "at": "q = (0, 1/11, 0)", "equivalent_wavevectors": 2, "frequency_cm-1": 10, "speed_km_per_s": 2.1, "lifetime_ps": 280, "percent_of_heat": 2.6}, {"branch": 3, "at": "q = (0, 0, 1/3)", "equivalent_wavevectors": 2, "frequency_cm-1": 22, "speed_km_per_s": 4.4, "lifetime_ps": 45, "percent_of_heat": 1.9}], "heat_capacity_weighted_anharmonic_linewidth_percent_of_frequency": 5.7, "that_linewidth_without_four_phonon_scattering_percent": 3.4, "cubic_forces_at_classical_thermal_displacements_percent_of_harmonic": 27, "four_phonon_percent_of_heat_carrying_phonons_scattering": 12, "tunnelling_percent_of_conductivity": 9}, "structure": {"cell": {"a": 4.46, "b": 6.33, "c": 22.366}, "sites": [["Ba", "4i", 0, 0, 0.1976], ["Ba", "4i", 0, 0, 0.4012], ["Sr", "2a", 0, 0, 0], ["S", "2d", 0.5, 0, 0.5], ["S", "4j", 0.5, 0, 0.094], ["S", "4j", 0.5, 0, 0.2988]], "relaxed_in": "r²SCAN+rVV10", "starting_structure": "a calculated one from the Alexandria database"}, "ground_state": {"method": "r²SCAN+rVV10", "program": "dft", "energy_above_hull_meV_per_atom": 12, "magnetic_order": "none"}, "notes_on_the_results": {"notes": ["The conductivity would be 14% higher without four-phonon scattering, and 1% higher in the relaxation-time approximation.", "Our own correction for the longest sound waves, which phono3py's mesh samples poorly, gives 12% of the conductivity.", "The grains' walls are taken to scatter every phonon. The conductivity in grains includes 0.21 W/(m K) of tunnelling, which was calculated again with the walls' scattering added to the modes' widths. The values by axis within one grain include tunnelling.", "Tunnelling isn't calculated again for the mean values without four-phonon scattering and with one isotope of each element, but is held at 0.21 W/(m K).", "By the fitted force constants, the lowest optical mode at Γ is 60 cm⁻¹, moving the atoms mostly along b, with 88% of its kinetic energy on Ba (64% on Ba2 and 24% on Ba1) and 12% on S; and the lowest mode of the waves that double the cell, at the zone-boundary point q = (0, 0, 1), is 31 cm⁻¹, moving the atoms mostly along b, with 83% of its kinetic energy on Ba (60% on Ba1 and 24% on Ba2) and 17% on S (13% on S3). Under 40 cm⁻¹ the fit can be off by tens of cm⁻¹, and can hide a weak instability. A mode can be low because its atoms are heavy, so these shares needn't show which atom is held most loosely.", "At 600 K its phonons are strongly damped. Heat then also shifts their frequencies, which is left out, and can change the value by a third or more.", "A separate calculation of its harmonic spectrum, by frozen waves, found no imaginary mode at its own wavevectors."]}, "run_times": {"this_property": ["Drawing of randomly displaced supercells: 1 s on 4 vCPUs (AMD EPYC).", "r²SCAN+rVV10 single point, 132 runs: from 7 s (30 atoms, 8 k-points) to 45 s (50 atoms, 8 k-points) on 16 vCPUs, summing to 28 min.", "r²SCAN DFPT permittivity and Born charges with their ground state (10 atoms, 48 k-points, further k-points of its own for the field's response): 19 s on 16 vCPUs (AMD EPYC).", "phono3py and FourPhonon, phonon Boltzmann transport with three-phonon scattering and randomly sampled four-phonon processes, after a fit of force constants to given forces (10 atoms, 990 three-phonon q-points): 4.5 min on 16 vCPUs (AMD EPYC).", "Together these used 8.8 vCPU-hours."]}}